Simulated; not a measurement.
{"formula": "SrAg2Al", "space_group": "P6_3/mmc", "property": "electric field gradients and quadrupole couplings", "method": {"name": "r²SCAN", "program": "dft", "known_error": "In our tests on 74 crystals, 83 quadrupole couplings of various elements lay typically 10% from the measured ones, and within 25% four times in five, though small ones can be far off."}, "notes": ["The gradients are for atoms at rest. Vzz is the tensor's principal value of largest size. A coupling is the size of eQVzz/h, for the isotope's tabulated quadrupole moment Q (Stone, IAEA, INDC(NDS)-0833, 2021)."], "caution": "Some of these results are doubtful; see the notes after them.", "values": {"sites": {"Sr": {"Vzz_1e21_V_per_m2": -5.15, "asymmetry": 0.0, "isotope": "87Sr", "quadrupole_coupling_size_MHz": 38.0, "highest_NQR_line_MHz": 6.33}, "Ag": {"Vzz_1e21_V_per_m2": 11.6, "asymmetry": 0.0}, "Al": {"Vzz_1e21_V_per_m2": 2.69, "asymmetry": 0.0, "Vzz_axis": "along c", "isotope": "27Al", "quadrupole_coupling_size_MHz": 9.55, "highest_NQR_line_MHz": 2.86}}}, "structure": {"cell": {"a": 4.579, "c": 10.847}, "sites": [["Sr", "2c", "1/3", "2/3", 0.25], ["Ag", "4f", "1/3", "2/3", 0.5475], ["Al", "2a", 0, 0, 0]], "relaxed_in": "r²SCAN", "starting_structure": "a guess, made by putting other elements into a known structure and scaling its cell"}, "ground_state": {"method": "r²SCAN", "program": "dft", "energy_above_hull_meV_per_atom": 35, "magnetic_order": "none"}, "notes_on_the_results": {"notes": ["By Löwdin's projections, Al's p orbital along the axis of Vzz holds 0.88 electrons, and the two across it 0.95 each on average. These counts move charge from anions to cations, so they compare only between sites with like neighbours, and to about 0.03 electron. In our tests an imbalance of under 0.2 electron followed the gradient poorly.", "At Sr and Ag, a coarser mesh of k-points may change the gradient by up to a quarter, or by 0.04 × 10²¹ V/m² where it is small."]}, "run_times": {"this_property": ["r²SCAN single point with electric field gradients (8 atoms, 2,592 k-points): 15 s on 16 vCPUs (Intel Xeon).", "r²SCAN single point with electric field gradients (8 atoms, 1,176 k-points): 28 s on 4 vCPUs (Intel Xeon).", "r²SCAN single point (8 atoms, 605 k-points): 25 s on 4 vCPUs (Intel Xeon).", "Together these used 7.5 vCPU-minutes."]}}